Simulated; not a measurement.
{"material": "amorphous Sb₁₇Ge₅Se₅₈Te₂₀", "nominal_atomic_percent": {"Ge": 5.0, "Sb": 17.0, "Se": 58.0, "Te": 20.0}, "how_its_cells_were_made": "A learned potential (a NEP) cooled 6 melts of about 100 atoms (starting temperature 1200 K) at 0.7 K/ps, under 0.3 GPa, and another, PET-MAD, annealed them. VASP, in r²SCAN+rVV10 without spin, then relaxed each glass's atoms and volume at 0 K. The melts were cooled under a load, which was chosen to bring six trial glasses near their measured densities. So fast a quench leaves more disorder than a real glass has, and the composition may really crystallise or unmix.", "cell": "Number 5 of 6. One cell's values scatter about the glass's.", "atoms_in_the_cell": {"Ge": 5, "Sb": 16, "Se": 57, "Te": 20}, "structure": {"method": "A learned potential's quench, last relaxed in r²SCAN+rVV10 by our DFT code.", "cubic_cell_side_angstrom": 14.578, "positions_angstrom": {"Ge": [[5.41, 9.12, 6.85], [3.15, 9.52, 1.15], [6.67, 3.58, 6.3], [10.21, 3.77, 6.76], [1.61, 10.31, 6.27]], "Sb": [[8.35, 5.77, 0.17], [13.25, 6.27, 1.66], [12.7, 10.79, 4.49], [8.3, 10.56, 8.23], [3.25, 3.28, 6.96], [1.62, 4.26, 1.99], [6.66, 11.07, 13.63], [6.13, 0.28, 7.54], [10.01, 8.89, 2.12], [11.26, 13.89, 7.55], [7.89, 3.05, 2.77], [2.81, 12.33, 3.49], [7.51, 13.67, 11.04], [3.85, 6.42, 13.76], [6.4, 8.51, 1.93], [12.87, 4.27, 4.79]], "Se": [[1.08, 12.48, 5.44], [10.97, 2.42, 4.97], [6.3, 13.92, 2.46], [9.79, 3.6, 1.08], [1.24, 6.78, 8.31], [7.0, 12.46, 4.22], [4.77, 3.87, 4.86], [2.44, 8.72, 13.62], [3.56, 0.66, 7.24], [8.79, 11.2, 1.08], [8.39, 5.2, 6.16], [11.77, 6.41, 11.01], [1.85, 14.37, 2.17], [10.43, 7.4, 0.02], [1.61, 5.17, 13.97], [8.98, 7.89, 8.85], [7.72, 6.32, 2.65], [1.55, 2.59, 4.63], [13.54, 7.28, 12.29], [11.47, 6.02, 3.51], [3.76, 9.81, 5.27], [5.62, 3.59, 8.39], [11.46, 13.8, 10.24], [10.91, 9.07, 5.38], [0.07, 3.13, 12.05], [10.93, 12.78, 4.0], [8.29, 11.16, 11.18], [5.73, 3.95, 1.43], [12.04, 5.18, 7.17], [13.67, 3.63, 1.64], [6.34, 13.7, 13.35], [1.35, 10.48, 2.3], [14.35, 1.74, 8.43], [3.99, 7.56, 2.27], [5.0, 6.8, 7.36], [9.63, 0.5, 11.93], [6.5, 2.25, 11.25], [4.22, 6.55, 11.06], [13.43, 13.08, 1.03], [12.79, 11.78, 7.37], [1.67, 10.98, 8.58], [4.74, 11.27, 1.03], [11.53, 13.63, 14.28], [0.82, 6.45, 3.18], [0.39, 14.22, 9.26], [7.54, 9.35, 5.89], [12.42, 9.63, 2.0], [0.0, 8.72, 5.92], [5.49, 12.8, 5.96], [6.63, 8.12, 13.98], [10.39, 11.64, 13.91], [9.55, 2.45, 8.66], [8.18, 0.62, 1.88], [8.92, 13.04, 7.21], [9.87, 3.97, 12.31], [5.52, 10.1, 9.04], [7.49, 1.45, 5.65]], "Te": [[2.5, 0.42, 10.59], [11.15, 9.77, 7.87], [12.85, 2.66, 10.3], [14.46, 1.18, 13.71], [4.34, 2.02, 0.46], [12.82, 14.25, 3.21], [4.29, 12.91, 9.94], [4.41, 3.16, 12.49], [14.49, 8.97, 10.6], [3.48, 1.28, 3.56], [3.64, 11.02, 11.97], [2.79, 6.46, 6.24], [2.28, 5.19, 10.05], [8.95, 4.56, 10.05], [9.7, 7.95, 11.31], [11.52, 11.38, 10.98], [8.11, 2.18, 13.29], [14.2, 11.34, 11.91], [2.15, 14.21, 13.29], [3.02, 9.16, 9.82]]}}, "density": {"method": "The volume that VASP's r²SCAN+rVV10 gave after the learned potential's quench.", "known_error": "It was about 4% under the measured density in 32 chalcogenide glasses and films.", "g_per_cm3": 5.02}, "thermal_conductivity": {"method": "Calculated by the harmonic theory of Allen and Feldman, in r²SCAN+rVV10 without spin, by our plane-wave PAW DFT code. That relaxed the cell's atoms again at its volume, to 0.003 eV/Å, and found its force constants by perturbation theory, at 300 eV and Γ. They were interpolated to 4×4×4 wavevectors, with the long-ranged forces of the Born charges. A mode's diffusivity sums its couplings to the others by the heat flux, and we gave that sum's delta function a Gaussian's standard deviation of 0.33 meV, which is four spacings of the lower half of the modes. The modes have Bose–Einstein statistics, and the structure is frozen at every temperature. Anharmonicity, the long free paths of sound waves, any electrons' heat and a film's interfaces are left out.", "known_error": "It usually reads low, and it failed its check on changes. For about 35 chalcogenide glasses and films at room temperature, it gave a median of about 0.75 of the measured value, and 0.6 to 1.15 for eight in ten. Most bulk selenides read about 0.7, as did Ge₂Sb₂Te₅, the best-measured film, while one laboratory's films and two Te-rich glasses mostly read high. It followed the changes among bulk Ge–Ga–Se glasses, but among like tellurides it did worse than assuming none. Other temperatures are unchecked, and many such glasses soften or crystallise below 600 K.", "cautions": ["Some of these results are doubtful; see the notes after them."], "at_300_k_w_per_m_k": 0.148, "along_x_y_and_z_at_300_k_w_per_m_k": [0.137, 0.156, 0.15], "by_temperature_w_per_m_k": {"100 K": 0.136, "150 K": 0.143, "200 K": 0.146, "250 K": 0.147, "300 K": 0.148, "400 K": 0.149, "500 K": 0.149, "600 K": 0.149}, "notes_on_the_results": {"cautions": ["In this cell, some interpolated modes away from Γ are imaginary, and are left out."]}}, "run_times": ["r²SCAN+rVV10 relaxation, perturbation theory with a field and Allen–Feldman sums in our DFT code (98 atoms): 1,182 s on 16 vCPUs (AMD EPYC)."]}